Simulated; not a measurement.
{"formula": "LaNiAl9", "space_group": "P6_3/mmc", "property": "electric field gradients and quadrupole couplings", "method": {"name": "r²SCAN", "program": "our DFT code", "known_error": "In our tests on 74 crystals, 83 quadrupole couplings of various elements lay typically 10% from the measured ones, and within 25% four times in five, though small ones can be far off."}, "notes": ["The gradients are for atoms at rest. Vzz is the tensor's principal value of largest size. A coupling is the size of eQVzz/h, for the isotope's tabulated quadrupole moment Q (Stone, IAEA, INDC(NDS)-0833, 2021). A site's number counts its element's sites in the structure's order.", "The gradient at Ni is less sure than the known error says. In our repeats of gradients over 0.3 × 10²¹ V/m² that passed our other checks, our DFT code's and VASP's sizes differed by over a quarter at 17 of 48 sites of Ni and 12 of 44 of Ir, against 4% of all others."], "caution": "Some of these results are doubtful; see the notes after them.", "structure": {"cell": {"a": 7.457, "c": 8.041}, "sites": [["La", "2b", 0, 0, 0.25], ["Ni", "2c", "1/3", "2/3", 0.25], ["Al", "6h", 0.5246, 0.0492, 0.25], ["Al", "12k", 0.2093, 0.4186, 0.0159]], "relaxed_in": "r²SCAN", "starting_structure": "a guess, made by putting other elements into another crystal's structure, and relaxing or resizing it with learned potentials"}, "values": {"sites": {"La": {"Vzz_1e21_V_per_m2": -4.19, "asymmetry": 0.0, "isotope": "139La", "quadrupole_coupling_size_MHz": 20.8, "highest_NQR_line_MHz": 4.47}, "Ni": {"Vzz_1e21_V_per_m2": 0.28, "asymmetry": 0.0, "isotope": "61Ni", "quadrupole_coupling_size_MHz": 1.11, "highest_NQR_line_MHz": 0.556}, "Al1": {"Vzz_1e21_V_per_m2": 1.53, "asymmetry": 0.32, "Vzz_axis": "at right angles to c", "isotope": "27Al", "quadrupole_coupling_size_MHz": 5.41, "highest_NQR_line_MHz": 1.59}, "Al2": {"Vzz_1e21_V_per_m2": -0.94, "asymmetry": 0.34, "Vzz_axis": "towards a neighbouring Ni", "isotope": "27Al", "quadrupole_coupling_size_MHz": 3.33, "highest_NQR_line_MHz": 0.977}}}, "ground_state": {"method": "r²SCAN", "program": "our DFT code", "energy_above_hull_meV_per_atom": 17, "magnetic_order": "none"}, "notes_on_the_results": {"notes": ["By Löwdin's projections, Al1's p orbital along the axis of Vzz holds 0.67 electrons, and the two across it 0.72 each on average; Al2's p orbital along the axis of Vzz holds 0.78 electrons, and the two across it 0.72 each on average. These counts move charge from anions to cations, so they compare only between sites with like neighbours, and to about 0.03 electron. In our tests an imbalance of under 0.2 electron followed the gradient poorly.", "At La and Ni, a coarser mesh of k-points may change the gradient by up to a quarter, or by 0.04 × 10²¹ V/m² where it is small."]}, "run_times": {"this_property": ["Our DFT code, r²SCAN single point with electric field gradients, 2 runs (22 atoms): 9 s (294 k-points) and 11 s (648 k-points) on 16 vCPUs (AMD EPYC).", "Our DFT code, r²SCAN single point (22 atoms, 294 k-points): 11 s on 16 vCPUs (AMD EPYC).", "Together these used 8.3 vCPU-minutes."]}}